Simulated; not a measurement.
{"title": "First ligand exchange, on GaAs(110), with one OH on each top Ga and one H on each top As: SiMe₃(NMe₂) binds at O–H and loses NMe₂ as HNMe₂", "sort": "first ligand exchange", "process": "Steps of this sort occur in an inhibitor's adsorption for area-selective deposition. These molecules and this surface are one of many combinations that were calculated for comparison, and need not be a working process.", "equation": "O–H* + SiMe₃(NMe₂) → O–SiMe₃* + HNMe₂", "notation": "A star marks what is bound to the surface. Me is methyl and NMe₂ is dimethylamido.", "surface": "GaAs(110), with one OH on each top Ga and one H on each top As", "molecules": ["SiMe₃(NMe₂), (dimethylamino)trimethylsilane (DMATMS)", "HNMe₂, dimethylamine"], "series": [{"series": "on several surfaces: SiMe₃(NMe₂) binds at X–H and loses NMe₂ as HNMe₂", "what_changes": "the surface", "here": "GaAs(110), with one OH on each top Ga and one H on each top As"}], "method": {"slab": "The slab was cut from the bulk crystal, with 5 atomic layers and the same ending on its back. That and the lowest 2 atomic layers are held. The best arrangements from annealing with the learned potential PET-MAD-S were at most 0.01 eV lower in DFT. The cell has r²SCAN+rVV10's own lattice constants. For this record DFT relaxed all but the 42 held atoms of the slab's 96 (Ga₃₀As₃₀H₂₄O₁₂), in a periodic cell of 11.98 by 11.30 Å at 90° (1.35 nm²) that is 30 Å high.", "dft": "Plane-wave PAW DFT in our DFT code, with a cutoff of 540 eV (around which the plane waves fade out), a 2×2 mesh of k-points shifted from Γ by 0.5 and 0.5 of a step, Gaussian smearing of 0.01 eV and a dipole correction. Each gas is one molecule in a box, at the same cutoff. Structures were converged on r²SCAN+rVV10's own forces, to 0.03 eV/Å unless a doubt says otherwise, by our optimiser, in which a learned potential only chooses the next point. Each energy is then a single point with a search for lower electronic states, magnetic ones included. The values in HSE06-D3(BJ), rev-vdW-DF2, RPBE and ωB97M-V are such single points on r²SCAN+rVV10's structures, and not those methods' own minima or saddles. RPBE has no dispersion term, so can put a state that dispersion binds, as it does a large adsorbed molecule, far too high.", "search": "Paths were searched with the potential PET-MAD (PET-MAD-S 1.6, learned from r²SCAN without spin), with D3(BJ) added. From 1 choice of reacting atoms it relaxed 224 poses with the bonds half made, tried to climb from 32 of them to saddles, and drove the bonds from 20 other starts, and found 52 paths, repeats included. A second learned potential made 151 further searches for saddles and relaxed 200 poses of the adsorbed gas. 6 of the lowest paths were then tried in DFT. The record gives one that runs downhill from the gas if there is one, and otherwise the lowest, preferring those without side reactions. Each saddle has a negative curvature in DFT, and was followed down on both sides. A lower path, or another reaction altogether, may exist. Any barrier between the gas and the path's start wasn't searched for in DFT.", "zero_point_terms": "They are harmonic, from the vibrations of 10 atoms at and around the reacting bonds, with all the others held. Each is for r²SCAN+rVV10's own states, and needn't suit a method whose value is between others. None is given for a value whose free molecule isn't wholly among those atoms.", "warnings": "The optimiser's points go through the program's interface for dynamics, which can warn of a trajectory's energy whenever the search jumps to an unrelated structure. A real change of electronic state at a given structure shows against its single point, and is then listed as a doubt."}, "known_errors": ["This sort of step missed our check against measurements. Against 4 measured apparent activation energies, of silanes with silica's OH and of water with Al–CH₃, with zero-point terms added, r²SCAN+rVV10 was off by 0.27 eV on average (31% of their mean size), and too low in 2. On the same structures the error was 0.26 eV (30%) in HSE06-D3(BJ), 0.28 eV (33%) in rev-vdW-DF2, 0.48 eV (56%) in RPBE. Of 5 differences over 0.3 eV between those cases, r²SCAN+rVV10 had the right sign in 3, and was off by 0.45 eV (55%) on average. One reference was measured in supercritical CO₂, and one is our slope through two measured rates. No barrier of a metal precursor, or on a nitride, was checked. As a rough test of energies, one molecule's ligand exchanges in r²SCAN+rVV10 released this share of a whole cycle's measured heat, which includes the film's condensation: 72% for Al₂O₃.", "In 97 random steps of this kind, searched with one potential, a second search with twice the tries found a path more than 0.1 eV lower, or one with no barrier, in 16, where barriers averaged 0.9 eV. Three slower ones hadn't ended, and neither search can find a mechanism that wasn't among its routes.", "On our structures, mostly of non-metals, VASP's single points repeated 133 of r²SCAN+rVV10's barriers to 0.008 eV on average (1% of their mean size), and 159 reaction energies to 0.012 eV (1%). A finer k-mesh moved such values by under 0.01 eV on average (under 1%), and by 0.17 eV at most.", "Energies are electronic ones, extrapolated to no smearing, with no zero-point, thermal or entropy terms and no spin–orbit coupling. They hold for this slab and coverage, and the slab's size wasn't varied for this case."], "reacting_bonds": {"site_and_mechanism": "at an OH bonded to one Ga, with that group's own hydrogen", "bonds_to_form": ["H62–N111", "Si97–O61"], "bonds_to_break": ["O61–H62"], "bonds_free_to_break_or_stay": ["Si97–N111"]}, "outcome": "One saddle was found on the path.", "values": [{"quantity": "barrier", "definition": "The energy of the saddle less that of the path's start.", "eV": {"r²SCAN+rVV10": 0.78, "HSE06-D3(BJ)": 0.83, "rev-vdW-DF2": 0.72, "RPBE": 1.04, "ωB97M-V": 0.82}, "agreement": "The slab's 4 methods with dispersion span 0.11 eV, or 14% of r²SCAN+rVV10's value.", "zero_point_term_to_add_eV": {"r²SCAN+rVV10": -0.01}}, {"quantity": "saddle's energy from the gas", "definition": "The energy of the saddle less that of the reactants apart. It's negative where the saddle lies below the gas's level.", "eV": {"r²SCAN+rVV10": 0.03, "HSE06-D3(BJ)": 0.05, "rev-vdW-DF2": 0.04, "RPBE": 1.26, "ωB97M-V": 0.09}, "agreement": "The slab's 4 methods with dispersion agree on the sign, and span 0.06 eV."}, {"quantity": "reverse barrier", "definition": "The energy of the saddle less that of the path's end.", "eV": {"r²SCAN+rVV10": 1.47, "HSE06-D3(BJ)": 1.57, "rev-vdW-DF2": 1.32, "RPBE": 1.58, "ωB97M-V": 1.57}, "agreement": "The slab's 4 methods with dispersion span 0.25 eV, or 17% of r²SCAN+rVV10's value.", "zero_point_term_to_add_eV": {"r²SCAN+rVV10": -0.06}}, {"quantity": "largest rise", "definition": "Each method's own largest rise from one state to a later one, between the reactants and the products, among the states that it calculated. In r²SCAN+rVV10 it's from the path's start to the saddle.", "eV": {"r²SCAN+rVV10": 0.78, "HSE06-D3(BJ)": 0.83, "rev-vdW-DF2": 0.72, "RPBE": 1.26, "ωB97M-V": 0.82}, "agreement": "The slab's 4 methods with dispersion span 0.11 eV, or 14% of r²SCAN+rVV10's value.", "zero_point_term_to_add_eV": {"r²SCAN+rVV10": -0.01}}, {"quantity": "adsorption energy", "definition": "The energy of the path's start less that of the reactants apart. It's negative where the gas binds, before it reacts. Only places near the reacting sites were searched.", "eV": {"r²SCAN+rVV10": -0.75, "HSE06-D3(BJ)": -0.78, "rev-vdW-DF2": -0.68, "RPBE": 0.21, "ωB97M-V": -0.73}, "agreement": "The slab's 4 methods with dispersion agree on the sign, and span 0.10 eV, or 13% of r²SCAN+rVV10's value. RPBE, without dispersion, has the opposite sign to r²SCAN+rVV10."}, {"quantity": "reaction energy", "definition": "The energy of the products apart less that of the reactants apart. It's negative where the step releases energy. The surface after was relaxed from this path's end, and may not be in its lowest form.", "eV": {"r²SCAN+rVV10": -0.99, "HSE06-D3(BJ)": -1.08, "rev-vdW-DF2": -0.9, "RPBE": -0.52, "ωB97M-V": -1.02}, "agreement": "The slab's 4 methods with dispersion agree on the sign, and span 0.18 eV, or 18% of r²SCAN+rVV10's value. RPBE, without dispersion, has the same sign as r²SCAN+rVV10."}, {"quantity": "reaction energy before anything leaves", "definition": "The energy of the path's end less that of the reactants apart.", "eV": {"r²SCAN+rVV10": -1.43, "HSE06-D3(BJ)": -1.52, "rev-vdW-DF2": -1.28, "RPBE": -0.32, "ωB97M-V": -1.48}, "agreement": "The slab's 4 methods with dispersion agree on the sign, and span 0.24 eV, or 17% of r²SCAN+rVV10's value. RPBE, without dispersion, has the same sign as r²SCAN+rVV10."}, {"quantity": "desorption energy of what leaves", "definition": "The energy of the products apart less that of the path's end. It includes the surface's relaxation afterwards, and no barrier to it was searched for.", "eV": {"r²SCAN+rVV10": 0.44, "HSE06-D3(BJ)": 0.44, "rev-vdW-DF2": 0.38, "RPBE": -0.19, "ωB97M-V": 0.46}, "agreement": "The slab's 4 methods with dispersion agree on the sign, and span 0.08 eV, or 18% of r²SCAN+rVV10's value. RPBE, without dispersion, has the opposite sign to r²SCAN+rVV10."}], "notes": ["A separate search over sites and conformers found no product of this equation alone that lies more than 0.05 eV below this path's.", "No rate is given, since the barrier or the vibrations that were calculated don't support one."], "states": {"about": "All of these are r²SCAN+rVV10's, unless a key names another method. An atom's number is its place in the cell, and a bonded neighbour is any atom within about 1.3 times the sum of the covalent radii, which at a saddle can be a mere contact. Energies count from the surface before the step, with any arriving gas far away. An imaginary wavenumber is from DFT's curvature along a direction that the optimiser's model gave, so its size is a lower limit. Stiff vibrations are the harmonic ones above 1300 cm⁻¹, of the atoms around the reacting bonds alone. A slab's gap and edges are those of the whole thin slab at its k-points, surface states and underside included, so they aren't the material's own. Those points omit Γ, so they can overstate even the slab's gap, and serve only to compare states. Where a molecule has no bound empty level, its LUMO is a state of its box. The dipole is the whole cell's, and is positive where its positive end is on top.", "in_order": [{"state": "the surface before the step", "is": "a minimum", "lengths_Å": {"O61–H62": 0.96}, "stiff_vibrations_per_cm": [3815], "bonded_neighbours_Å": {"O61": "H62 0.96, Ga49 1.81", "H62": "O61 0.96"}, "bader_charges_e": {"O61": -1.22, "H62": 0.57}, "gap_eV": {"r²SCAN+rVV10": 2.64, "HSE06-D3(BJ)": 3.11}, "band_edges_from_the_vacuum_eV": {"r²SCAN+rVV10": {"highest_filled": -5.56, "lowest_empty": -2.92}, "HSE06-D3(BJ)": {"highest_filled": -5.82, "lowest_empty": -2.71}}, "dipole_e_Å": 0.0}, {"state": "the arriving gas", "is": "a molecule of SiC₅H₁₅N", "lengths_Å": {"Si97–N111": 1.73}, "bonded_neighbours_Å": {"Si97": "N111 1.73, C102 1.87, C98 1.87, C106 1.88", "N111": "C112 1.45, C110 1.45, Si97 1.73"}, "bader_charges_e": {"Si97": 3.02, "N111": -1.51}, "homo_lumo_gap_eV": {"r²SCAN+rVV10": 4.76, "HSE06-D3(BJ)": 5.13}}, {"state": "the path's start", "is": "a minimum", "energy_eV": -0.75, "lengths_Å": {"H62–N111": 1.81, "Si97–O61": 3.68, "O61–H62": 0.99, "Si97–N111": 1.75}, "stiff_vibrations_per_cm": [3225], "bonded_neighbours_Å": {"O61": "H62 0.99, Ga49 1.80", "H62": "O61 0.99", "Si97": "N111 1.75, C98 1.86, C106 1.87, C102 1.87", "N111": "C112 1.46, C110 1.46, Si97 1.75"}, "bader_charges_e": {"O61": -1.26, "H62": 0.6, "Si97": 3.01, "N111": -1.5, "sum over the atoms from the gas": 0.05}, "gap_eV": {"r²SCAN+rVV10": 2.63, "HSE06-D3(BJ)": 3.1}, "dipole_e_Å": 0.37}, {"state": "the saddle", "is": "a saddle", "energy_eV": 0.03, "lengths_Å": {"H62–N111": 1.07, "Si97–O61": 2.38, "O61–H62": 1.54, "Si97–N111": 1.88}, "angles_deg": {"O61–H62–N111": 135, "Si97–N111–H62": 92, "H62–O61–Si97": 64, "N111–Si97–O61": 68}, "imaginary_wavenumber_per_cm": 105, "stiff_vibrations_per_cm": [1504, 2577], "bonded_neighbours_Å": {"O61": "Ga49 1.75", "H62": "N111 1.07", "Si97": "C98 1.86, C102 1.87, C106 1.89, N111 1.88", "N111": "H62 1.07, C112 1.48, C110 1.48, Si97 1.88"}, "bader_charges_e": {"O61": -1.28, "H62": 0.52, "Si97": 2.97, "N111": -1.38}, "gap_eV": {"r²SCAN+rVV10": 2.61, "HSE06-D3(BJ)": 3.09}, "dipole_e_Å": 0.43}, {"state": "the path's end", "is": "a minimum", "energy_eV": -1.43, "lengths_Å": {"H62–N111": 1.02, "Si97–O61": 1.64, "O61–H62": 4.88, "Si97–N111": 4.27}, "stiff_vibrations_per_cm": [1482, 3466], "bonded_neighbours_Å": {"O61": "Si97 1.64, Ga49 1.80", "H62": "N111 1.02", "Si97": "O61 1.64, C106 1.86, C98 1.87, C102 1.87", "N111": "H62 1.02, C112 1.45, C110 1.45"}, "bader_charges_e": {"O61": -1.51, "H62": 0.38, "Si97": 3.06, "N111": -1.06}, "gap_eV": {"r²SCAN+rVV10": 2.64, "HSE06-D3(BJ)": 3.12}, "dipole_e_Å": 0.16}, {"state": "the surface after the step", "is": "a minimum", "lengths_Å": {"Si97–O61": 1.64}, "bonded_neighbours_Å": {"O61": "Si97 1.64, Ga49 1.80", "Si97": "O61 1.64, C106 1.86, C98 1.87, C102 1.88"}, "bader_charges_e": {"O61": -1.51, "Si97": 3.06}, "gap_eV": {"r²SCAN+rVV10": 2.64, "HSE06-D3(BJ)": 3.11}, "band_edges_from_the_vacuum_eV": {"r²SCAN+rVV10": {"highest_filled": -5.42, "lowest_empty": -2.78}, "HSE06-D3(BJ)": {"highest_filled": -5.69, "lowest_empty": -2.57}}, "dipole_e_Å": 0.1}, {"state": "the leaving gas", "is": "a molecule of C₂H₇N", "lengths_Å": {"H62–N111": 1.01}, "stiff_vibrations_per_cm": [1477, 3515], "bonded_neighbours_Å": {"H62": "N111 1.01", "N111": "H62 1.01, C110 1.45, C112 1.45"}, "bader_charges_e": {"H62": 0.34, "N111": -1.03}, "homo_lumo_gap_eV": {"r²SCAN+rVV10": 5.14, "HSE06-D3(BJ)": 5.59}}]}, "structures": {"about": "Positions in Å of the reacting groups and the atoms that hold them, with the vacuum along +z. The slab is periodic in its plane, so two bonded atoms may be printed a cell apart. The minima and saddles are r²SCAN+rVV10's.", "the path's start": "Ga49 4.01 11.17 16.04; O61 3.95 9.90 17.31; H62 4.21 10.21 18.21; Si97 3.48 11.72 20.46; C98 3.97 13.35 19.72; H99 4.09 13.29 18.64; H100 3.20 14.10 19.91; H101 4.91 13.73 20.14; C102 1.82 11.19 19.78; H103 1.36 10.38 20.36; H104 1.97 10.84 18.75; H105 1.12 12.03 19.77; C106 3.39 11.85 22.33; H107 3.10 10.91 22.79; H108 2.66 12.61 22.64; H109 4.36 12.14 22.75; C110 6.06 10.83 19.92; N111 4.63 10.51 19.94; C112 4.41 9.14 20.40; H113 6.21 11.84 19.52; H114 6.60 10.14 19.27; H115 6.51 10.79 20.92; H116 3.35 8.90 20.37; H117 4.78 8.97 21.42; H118 4.93 8.44 19.73", "the saddle": "Ga49 4.00 11.10 16.19; O61 3.97 10.01 17.56; H62 4.56 8.81 18.31; Si97 4.05 10.22 19.93; C98 5.17 11.66 19.57; H99 4.63 12.42 19.00; H100 5.54 12.12 20.49; H101 6.03 11.36 18.97; C102 2.20 10.37 19.66; H103 1.64 10.44 20.60; H104 1.84 9.52 19.09; H105 2.01 11.26 19.06; C106 4.20 9.95 21.80; H107 3.60 9.12 22.18; H108 3.83 10.86 22.30; H109 5.23 9.81 22.14; C110 6.18 8.38 19.59; N111 4.73 8.57 19.34; C112 3.96 7.39 19.77; H113 6.75 9.15 19.07; H114 6.48 7.40 19.21; H115 6.38 8.41 20.66; H116 2.89 7.58 19.62; H117 4.14 7.18 20.82; H118 4.24 6.52 19.17", "the path's end": "Ga49 4.01 11.23 16.02; O61 4.04 10.03 17.37; H62 2.41 5.65 18.77; Si97 4.14 10.16 19.00; C98 4.94 11.78 19.49; H99 4.41 12.65 19.10; H100 4.97 11.88 20.58; H101 5.98 11.82 19.14; C102 2.41 10.08 19.70; H103 2.40 10.08 20.79; H104 1.93 9.15 19.37; H105 1.81 10.94 19.37; C106 5.16 8.74 19.63; H107 4.74 7.79 19.29; H108 5.19 8.71 20.72; H109 6.19 8.82 19.27; C110 2.97 5.99 20.68; N111 2.24 6.37 19.48; C112 0.83 6.55 19.73; H113 4.00 5.75 20.42; H114 2.53 5.13 21.20; H115 2.98 6.83 21.38; H116 0.31 6.87 18.82; H117 0.70 7.35 20.47; H118 0.32 5.66 20.14"}, "run_times": ["search for the step's paths with the learned potential PET-MAD and D3(BJ) (118 atoms): 1,600 s on 16 vCPUs (Intel Xeon).", "first guesses at the step's saddles with the learned potential PET-MAD and D3(BJ) (118 atoms): 587 s on 16 vCPUs (AMD EPYC).", "searches for saddles and their ends with a learned potential, and not DFT, 3 runs (118 atoms): 40 to 136 s each on one shared H100.", "turning groups about their bonds, with no energies: 3 s on 4 vCPUs (AMD EPYC).", "relaxations with a learned potential, and not DFT, 2 runs (108 to 118 atoms): 19 to 34 s each on one shared H100.", "checks of the proposed structures with the learned potential PET-MAD and D3(BJ), 2 runs (118 atoms): 98 to 214 s each on 8 vCPUs (AMD EPYC).", "r²SCAN+rVV10 relaxation in our DFT code, with the learned potential PET-MAD choosing the steps, 10 runs (96 to 118 atoms): 51 to 369 s each on 16 vCPUs (AMD EPYC, Intel Xeon).", "r²SCAN+rVV10 single point in our DFT code, with a search for lower electronic states, 13 runs (96 to 118 atoms): 150 to 346 s each on 16 vCPUs (AMD EPYC).", "r²SCAN+rVV10 relaxation of a molecule in our DFT code, with the learned potential PET-MAD choosing the steps, 3 runs (10 to 22 atoms): 21 to 37 s each on 8 vCPUs (AMD EPYC).", "r²SCAN+rVV10 single point of a molecule in our DFT code, with a search for lower electronic states, 3 runs (10 to 22 atoms): 19 to 52 s each on 8 vCPUs (AMD EPYC).", "r²SCAN+rVV10 search for saddles and their ends in our DFT code, with the learned potential PET-MAD choosing the steps (118 atoms): 3,604 s on 16 vCPUs (AMD EPYC).", "search for the lowest product with the learned potential PET-MAD and D3(BJ) (118 atoms): 702 s on 16 vCPUs (AMD EPYC).", "rev-vdW-DF2 single point of a molecule in our DFT code, with a search for lower electronic states, 2 runs (10 to 22 atoms): 30 to 40 s each on 8 vCPUs (AMD EPYC, Intel Xeon).", "RPBE single point of a molecule in our DFT code, with a search for lower electronic states, 2 runs (10 to 22 atoms): 18 to 27 s each on 8 vCPUs (AMD EPYC, Intel Xeon).", "HSE06-D3(BJ) single point of a molecule in our DFT code, with a search for lower electronic states (22 atoms): 15 s on one H200.", "ωB97M-V single point of a molecule in our DFT code, with a search for lower electronic states (22 atoms): 19 s on one H200.", "HSE06-D3(BJ) single point of a molecule in our DFT code, with a search for lower electronic states (10 atoms): 50 s on 8 vCPUs (Intel Xeon).", "ωB97M-V single point of a molecule in our DFT code, with a search for lower electronic states (10 atoms): 120 s on 8 vCPUs (Intel Xeon).", "rev-vdW-DF2 single point in our DFT code, with a search for lower electronic states (96 atoms): 81 s on 16 vCPUs (AMD EPYC).", "RPBE single point in our DFT code, with a search for lower electronic states (96 atoms): 101 s on 16 vCPUs (AMD EPYC).", "HSE06-D3(BJ) single point in our DFT code, with a search for lower electronic states (96 atoms): 31 s on one H200.", "ωB97M-V single point in our DFT code, with a search for lower electronic states (96 atoms): 87 s on one H200.", "rev-vdW-DF2 single points on 4 structures in our DFT code, with a search for lower electronic states (118 atoms): 630 s on 16 vCPUs (AMD EPYC).", "RPBE single points on 4 structures in our DFT code, with a search for lower electronic states (118 atoms): 641 s on 16 vCPUs (Intel Xeon).", "HSE06-D3(BJ) single points on 4 structures in our DFT code, with a search for lower electronic states (118 atoms): 118 s on one H200.", "ωB97M-V single points on 4 structures in our DFT code, with a search for lower electronic states (118 atoms): 337 s on one H200.", "r²SCAN+rVV10 force constants by finite differences in our DFT code, 5 runs (96 to 118 atoms): 323 to 2,210 s each on 16 vCPUs (AMD EPYC).", "r²SCAN+rVV10 force constants by finite differences in our DFT code, 2 runs (10 to 22 atoms): 170 to 278 s each on 8 vCPUs (AMD EPYC, Intel Xeon)."]}